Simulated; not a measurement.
{"formula": "PdCu5", "space_group": "Amm2", "property": "orbital make-up of the electronic states", "method": {"name": "r²SCAN, with Löwdin's projections of the states", "program": "our DFT code", "known_error": "In our tests on 61 crystals, our DFT code and VASP agreed within 0.05 eV on a centre and 1 point on a share nine times in ten, but another choice of orbitals often changes a share by 10 to 60% of itself, and typically moves a centre by 0.1 eV, or by 0.3 for an early metal's d and 0.7 for a metal's p."}, "notes": ["Our DFT code projects the states on free atoms' orbitals, made orthogonal by Löwdin's method, and our own script averages over energy, so counts and shares are approximate.", "A shell's centre is the mean energy of the middle 80% of its filled states, over all its element's atoms, and its marks are the means around their 10% and 90% points. Its count includes its share of the bonds, so a formally empty shell has one too.", "Energies are from the Fermi level, and states are counted down to −12 eV. A shell may have gaps between its marks, so its centre is a mean and needn't be a level. Weight in a distant band can pull a mark far out, and the centre too.", "Densities of states are of both spins, and are converged to about 5%, except beside narrow peaks and in dips. Those at the Fermi level are averaged over about 0.1 eV, so beside a steep edge they take in its tail."], "caution": "Some of these results are doubtful; see the notes after them.", "values": {"filled_shells": {"Pd 4d": {"electrons_per_atom": 9.5, "centre_eV": -3.1, "lower_mark_eV": -5.2, "upper_mark_eV": -1.0}, "Cu 3d": {"electrons_per_atom": 9.8, "centre_eV": -2.79, "lower_mark_eV": -4.4, "upper_mark_eV": -1.5}}, "states_at_the_fermi_level_per_eV_per_atom": 0.31, "mean_states_per_eV_per_atom_in_ranges_from_the_fermi_level": {"−1.5 to 0 eV": 0.85, "−0.3 to 0 eV": 0.31, "0 to 0.3 eV": 0.32, "0 to 1.5 eV": 0.28}, "shares_at_the_fermi_level_percent": {"Cu 3d": 28, "Pd 4d": 14, "the rest": 58}, "states_at_the_fermi_level_per_eV_per_atom_of_its_element": {"Pd 4d": 0.25, "Cu 3d": 0.1}}, "structure": {"cell": {"a": 4.195, "b": 2.655, "c": 13.074}, "sites": [["Pd", "2a", 0, 0, 0], ["Cu", "2a", 0, 0, 0.3291], ["Cu", "2a", 0, 0, 0.6706], ["Cu", "2b", 0.5, 0, 0.2162], ["Cu", "2b", 0.5, 0, 0.5528], ["Cu", "2b", 0.5, 0, 0.8799]], "relaxed_in": "r²SCAN", "starting_structure": "a calculated one from the Alexandria database"}, "ground_state": {"method": "r²SCAN", "program": "our DFT code", "energy_above_hull_meV_per_atom": 37, "magnetic_order": "none"}, "notes_on_the_results": {"notes": ["Within 1.5 eV of the Fermi level the density of states, per eV and atom and averaged over about 0.1 eV, is highest (2.78) at the lower end of that range. Within 1.5 eV of the Fermi level it is lowest (0.23) at the upper end of that range.", "The rest of the states lies in shells that aren't named, such as most elements' outer s, or in no orbital, as between the atoms. At the Fermi level it is so large that the named shells are a poor description. Most metals' empty p shells aren't projected on, so their neighbours' counts and shares take in part of that weight.", "The remaining notes are on the crystal's structure and ground state.", "Another structure of this formula, one from Alexandria in space group Cmmm, lies 31 meV per atom below the crystal."]}, "run_times": {"this_property": ["Our DFT code, r²SCAN single point with density of states (6 atoms, 1,764 k-points, 10,000-point k-mesh for the density of states): 64 s on 16 vCPUs (Intel Xeon)."]}}